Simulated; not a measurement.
{"formula": "Ca3SbAs", "space_group": "Pmmn", "property": "relaxed structure and formation energy", "method": {"name": "r²SCAN+rVV10", "program": "dft", "known_error": "On compounds with a large volume per atom in our tests, it missed measured formation enthalpies by 0.06 eV per atom and volumes by 1.7% on average. Its competing phases and elements may have used any of our builds. Put on one zero, their energies agreed within 0.13 meV per atom in nine of ten, but about one magnetic run in fifty ended in another state."}, "notes": ["The values with spin–orbit coupling rest on a further run, with no atom moved. All the others leave it out.", "The hull is built from a list of measured and predicted phases of these elements, in the same method. Most of those were relaxed by a learned potential and then loosely by DFT, which in a few left the potential's cell as it was.", "A label such as Ca1 counts that element's sites, in the structure's order.", "The formation energy is relative to fcc Ca, rhombohedral Sb and grey As.", "Without spin–orbit coupling, a narrow gap in r²SCAN+rVV10 of a compound of Sb, Te, Hg or Tl can be too wide as well as too narrow."], "caution": "Some of these results are doubtful; see the notes after them.", "structure": {"origin_choice": 2, "cell": {"a": 4.525, "b": 7.194, "c": 9.097}, "sites": [["Ca", "2a", 0.25, 0.25, 0.0707], ["Ca", "4e", 0.25, 0.0124, 0.6632], ["Sb", "2b", 0.25, 0.75, 0.1505], ["As", "2a", 0.25, 0.25, 0.3941]], "relaxed_in": "r²SCAN+rVV10", "before_relaxation": {"source": "a calculated one from the Alexandria database", "space_group": "Pmmn", "origin_choice": 2, "cell": {"a": 4.563, "b": 7.262, "c": 9.152}, "sites": [["Ca", "2a", 0.25, 0.25, 0.0699], ["Ca", "4e", 0.25, 0.0116, 0.6634], ["Sb", "2b", 0.25, 0.75, 0.1517], ["As", "2a", 0.25, 0.25, 0.3938]]}}, "values": {"formation_energy_eV_per_atom": -1.297, "energy_above_hull_meV_per_atom": 6, "cohesive_energy_eV_per_atom": 3.8, "band_gap_eV": 1.02, "gap_is_direct": true, "least_direct_gap_eV": 1.02, "density_g_per_cm3": 3.55, "volume_Å3_per_atom": 29.61, "magnetic_order": "none", "formation_energy_with_spin_orbit_eV_per_atom": -1.297, "band_gap_with_spin_orbit_eV": 0.97, "least_direct_gap_with_spin_orbit_eV": 0.97, "dimensions_of_bonding": 3, "is_polar": false, "nearest_neighbours_Å": {"Ca–As": 2.94, "Ca–Sb": 3.03}, "neighbours": {"Ca1": "1 As at 2.94 Å and 4 Sb (2 at 3.03 and 2 at 3.67 Å)", "Ca2": "3 As at 2.99 Å and 2 Sb at 3.30 Å [CaAs₃, with angles of 98 and 103°]", "Sb": "8 Ca (2 at 3.03, 4 at 3.30 and 2 at 3.67 Å)", "As": "7 Ca (1 at 2.94 and 6 at 2.99 Å)"}, "shortest_distances_of_other_pairs_Å": {"Ca–Ca": 3.42}, "lowest_mixture_of_other_formulas": [{"formula": "Ca3As2", "space_group": "Pnma", "share_of_atoms": 0.462, "formation_energy_eV_per_atom": -1.382, "structure_is_from": "our own calculations"}, {"formula": "Ca16Sb11", "space_group": "P-42_1m", "share_of_atoms": 0.415, "formation_energy_eV_per_atom": -1.224, "structure_is_from": "Alexandria"}, {"formula": "Ca5Sb2As", "space_group": "Pnma", "share_of_atoms": 0.123, "formation_energy_eV_per_atom": -1.268, "structure_is_by_analogy": true}], "energy_above_that_mixture_meV_per_atom": 6}, "notes_on_the_results": {"notes": ["A learned potential took the relaxation's first steps, and DFT finished it. Its relaxation looked for no distortion of lower symmetry, except any that an order of spins or orbitals brings. A separate calculation of its harmonic phonons, in the same method, gave an imaginary mode. That may mean that the crystal would distort at 0 K. These values are for the structure as given.", "Through its 1 As, Ca1 shares corners with 6 Ca (Ca–As–Ca 80 to 145°). Through its 3 As, Ca2 shares edges with 3 Ca, and corners with 12 Ca (Ca–As–Ca 70 to 160°). That count leaves out Sb.", "Learned potentials relaxed some other structures of this formula and put them higher, and DFT didn't calculate them. The nearest is in space group Pm-3m, and is estimated to lie about 215 meV per atom higher.", "The relaxed crystal is itself among the listed phases, one from Alexandria.", "No moments survive from a start with parallel spins.", "The band gap is direct, at Γ."]}, "run_times": {"relaxation_and_ground_state": ["The learned potential PET-MAD, first guess at the structure, which DFT may not use (10 atoms): 13 s on 4 vCPUs (AMD EPYC).", "r²SCAN+rVV10 single point, 3 runs (10 atoms): from 9 s (24 k-points) to 17 s (36 k-points, spin-polarised) on 4 vCPUs (AMD EPYC), summing to 40 s.", "r²SCAN+rVV10 relaxation (10 atoms, 36 k-points, 5 steps): 12 s on 4 vCPUs (AMD EPYC).", "r²SCAN+rVV10 single point with band energies (10 atoms, 36 k-points, bands at 69 k-points): 11 s on 16 vCPUs (AMD EPYC).", "r²SCAN+rVV10 single point with band energies (10 atoms, 36 k-points, bands at 4 k-points): 15 s on 4 vCPUs (Intel Xeon).", "r²SCAN+rVV10+SOC single point with band energies (10 atoms, 24 k-points, bands at 12 k-points): 12 s on 16 vCPUs (AMD EPYC).", "Together these used 11 vCPU-minutes."]}}